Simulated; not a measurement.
{"series": "The ions of MEt2(OH), in the gas", "what_changes": "the central atom, M", "about": "These values are gathered from the members' own records, and the series may have further members that aren't given here. A pair of members is compared in the methods that have both. The methods disagree on it if two put it in opposite orders, each by more than any stated margin, and it's otherwise too close to tell if one is within that margin. Signs are counted likewise. A percentage is null where the mean size is within the margin. Agreement between methods doesn't show that they're right.", "quantities": [{"quantity": "the vertical ionisation energy, in eV", "methods_and_checks": ["Single points in PySCF, in a triple-zeta basis with diffuse functions (quadruple zeta for CCSD(T)), on ωB97X-D3(BJ) structures, with a shared spin–orbit shift and, unless the value is vertical, zero-point energy. A member may never have been made. The check that follows covers only the members that are marked as within it. On 24 measured vertical ionisation energies of transition metals' compounds (d⁰ and d¹⁰ halides and oxides, metallocenes and two carbonyls), ωB97M-V is off by a mean of 0.22 eV (2.3%), which passes the limit of 5% that was set beforehand, as do its trends."], "members": [{"member": "ScEt2(OH)", "note": "ScEt2(OH) has 2 further Sc–C contacts at a bonding distance (2.58 Å) and 2 further Sc–H contacts at a bonding distance (2.21 Å).", "ωB97M-V": 8.07, "PBE0-D3(BJ)": 7.74, "r²SCAN-D4": 7.56, "B2GP-PLYP-D3(BJ)": 7.9, "CCSD(T)": 8.04}, {"member": "YEt2(OH)", "note": "YEt2(OH) has 2 further Y–C contacts at a bonding distance (2.73 Å) and 2 further Y–H contacts at a bonding distance (2.36 Å).", "ωB97M-V": 7.86, "PBE0-D3(BJ)": 7.5, "r²SCAN-D4": 7.3, "B2GP-PLYP-D3(BJ)": 7.66, "CCSD(T)": 7.83}, {"member": "LaEt2(OH)", "note": "LaEt2(OH) has 2 further La–C contacts at a bonding distance (2.91, 2.92 Å) and 2 further La–H contacts at a bonding distance (2.51 Å).", "ωB97M-V": 7.59, "PBE0-D3(BJ)": 7.29, "r²SCAN-D4": 7.08, "B2GP-PLYP-D3(BJ)": 7.49, "CCSD(T)": 7.57}], "agreement": {"margin": 0.05, "all methods": {"on_each_member's_sign": {"agree": 3, "disagree": 0}, "on_each_pair's_order": {"agree": 3, "disagree": 0}}, "PBE0-D3(BJ) against ωB97M-V": {"on_each_member's_sign": {"agree": 3, "disagree": 0}, "on_each_pair's_order": {"agree": 3, "disagree": 0}, "mean_difference": -0.33, "mean_absolute_difference_as_percent_of_the_mean_size": 4.2, "mean_absolute_difference_in_changes_between_members_as_percent_of_their_mean_size": 12.5}, "r²SCAN-D4 against ωB97M-V": {"on_each_member's_sign": {"agree": 3, "disagree": 0}, "on_each_pair's_order": {"agree": 3, "disagree": 0}, "mean_difference": -0.527, "mean_absolute_difference_as_percent_of_the_mean_size": 6.7, "mean_absolute_difference_in_changes_between_members_as_percent_of_their_mean_size": 10.4}, "B2GP-PLYP-D3(BJ) against ωB97M-V": {"on_each_member's_sign": {"agree": 3, "disagree": 0}, "on_each_pair's_order": {"agree": 3, "disagree": 0}, "mean_difference": -0.157, "mean_absolute_difference_as_percent_of_the_mean_size": 2.0, "mean_absolute_difference_in_changes_between_members_as_percent_of_their_mean_size": 20.8}, "CCSD(T) against ωB97M-V": {"on_each_member's_sign": {"agree": 3, "disagree": 0}, "on_each_pair's_order": {"agree": 3, "disagree": 0}, "mean_difference": -0.0267, "mean_absolute_difference_as_percent_of_the_mean_size": 0.3, "mean_absolute_difference_in_changes_between_members_as_percent_of_their_mean_size": 2.1}}}, {"quantity": "the adiabatic ionisation energy, in eV", "methods_and_checks": ["Single points in PySCF, in a triple-zeta basis with diffuse functions (quadruple zeta for CCSD(T)), on ωB97X-D3(BJ) structures, with a shared spin–orbit shift and, unless the value is vertical, zero-point energy. A member may never have been made. Each ion has the lowest form that any start reached. Other isomers weren't searched for, and may lie lower. The check that follows covers only the members that are marked as within it. On 23 measured adiabatic ionisation energies of transition metals' compounds (small oxides, carbonyls, Cp compounds and three monofluorides), ωB97M-V is off by a mean of 0.22 eV (2.9%), which passes the limit of 5% that was set beforehand, as do its trends."], "members": [{"member": "ScEt2(OH)", "note": "ScEt2(OH) has 2 further Sc–C contacts at a bonding distance (2.58 Å) and 2 further Sc–H contacts at a bonding distance (2.21 Å).", "ωB97M-V": 7.31, "PBE0-D3(BJ)": 7.15, "r²SCAN-D4": 7.03, "B2GP-PLYP-D3(BJ)": 7.24, "CCSD(T)": 7.35}, {"member": "YEt2(OH)", "note": "YEt2(OH) has 2 further Y–C contacts at a bonding distance (2.73 Å) and 2 further Y–H contacts at a bonding distance (2.36 Å).", "ωB97M-V": 7.05, "PBE0-D3(BJ)": 6.89, "r²SCAN-D4": 6.77, "B2GP-PLYP-D3(BJ)": 6.97, "CCSD(T)": 7.08}, {"member": "LaEt2(OH)", "note": "LaEt2(OH) has 2 further La–C contacts at a bonding distance (2.91, 2.92 Å) and 2 further La–H contacts at a bonding distance (2.51 Å).", "ωB97M-V": 6.57, "PBE0-D3(BJ)": 6.46, "r²SCAN-D4": 6.33, "B2GP-PLYP-D3(BJ)": 6.51, "CCSD(T)": 6.58}], "agreement": {"margin": 0.05, "all methods": {"on_each_member's_sign": {"agree": 3, "disagree": 0}, "on_each_pair's_order": {"agree": 3, "disagree": 0}}, "PBE0-D3(BJ) against ωB97M-V": {"on_each_member's_sign": {"agree": 3, "disagree": 0}, "on_each_pair's_order": {"agree": 3, "disagree": 0}, "mean_difference": -0.143, "mean_absolute_difference_as_percent_of_the_mean_size": 2.1, "mean_absolute_difference_in_changes_between_members_as_percent_of_their_mean_size": 6.8}, "r²SCAN-D4 against ωB97M-V": {"on_each_member's_sign": {"agree": 3, "disagree": 0}, "on_each_pair's_order": {"agree": 3, "disagree": 0}, "mean_difference": -0.267, "mean_absolute_difference_as_percent_of_the_mean_size": 3.8, "mean_absolute_difference_in_changes_between_members_as_percent_of_their_mean_size": 5.4}, "B2GP-PLYP-D3(BJ) against ωB97M-V": {"on_each_member's_sign": {"agree": 3, "disagree": 0}, "on_each_pair's_order": {"agree": 3, "disagree": 0}, "mean_difference": -0.07, "mean_absolute_difference_as_percent_of_the_mean_size": 1.0, "mean_absolute_difference_in_changes_between_members_as_percent_of_their_mean_size": 2.7}, "CCSD(T) against ωB97M-V": {"on_each_member's_sign": {"agree": 3, "disagree": 0}, "on_each_pair's_order": {"agree": 3, "disagree": 0}, "mean_difference": 0.0267, "mean_absolute_difference_as_percent_of_the_mean_size": 0.4, "mean_absolute_difference_in_changes_between_members_as_percent_of_their_mean_size": 4.1}}}, {"quantity": "the adiabatic electron affinity, in eV", "methods_and_checks": ["Single points in PySCF, in a triple-zeta basis with diffuse functions (quadruple zeta for CCSD(T)), on ωB97X-D3(BJ) structures, with a shared spin–orbit shift and, unless the value is vertical, zero-point energy. A member may never have been made. Each ion has the lowest form that any start reached. Other isomers weren't searched for, and may lie lower. The check that follows covers only the members that are marked as within it. On 36 measured adiabatic electron affinities of transition metals' compounds (mostly oxides and carbonyls, with only two halides), ωB97M-V is off by a mean of 0.20 eV (9.8%), which passes the limit of 12% that was set beforehand, as do its trends."], "members": [{"member": "ScEt2(OH)", "note": "ScEt2(OH) has 2 further Sc–C contacts at a bonding distance (2.58 Å) and 2 further Sc–H contacts at a bonding distance (2.21 Å). ScEt2(OH)⁻ has 2 stretched or broken Sc–H bonds (3.33, 3.43 Å). So this value isn't comparable with an intact ion's.", "ωB97M-V": 0.24, "PBE0-D3(BJ)": 0.39, "r²SCAN-D4": 0.37, "B2GP-PLYP-D3(BJ)": 0.34, "CCSD(T)": 0.4}, {"member": "YEt2(OH)", "note": "YEt2(OH) has 2 further Y–C contacts at a bonding distance (2.73 Å) and 2 further Y–H contacts at a bonding distance (2.36 Å). YEt2(OH)⁻ has 2 stretched or broken Y–H bonds (3.42 Å). So this value isn't comparable with an intact ion's.", "ωB97M-V": 0.31, "PBE0-D3(BJ)": 0.48, "r²SCAN-D4": 0.46, "B2GP-PLYP-D3(BJ)": 0.45, "CCSD(T)": 0.53}, {"member": "LaEt2(OH)", "note": "LaEt2(OH) has 2 further La–C contacts at a bonding distance (2.91, 2.92 Å) and 2 further La–H contacts at a bonding distance (2.51 Å).", "ωB97M-V": 0.21, "PBE0-D3(BJ)": 0.33, "r²SCAN-D4": 0.35, "B2GP-PLYP-D3(BJ)": 0.33, "CCSD(T)": 0.41}], "agreement": {"margin": 0.05, "all methods": {"on_each_member's_sign": {"agree": 3, "disagree": 0}, "on_each_pair's_order": {"agree": 2, "disagree": 0, "too_close_to_tell": 1}}, "PBE0-D3(BJ) against ωB97M-V": {"on_each_member's_sign": {"agree": 3, "disagree": 0}, "on_each_pair's_order": {"agree": 2, "disagree": 0, "too_close_to_tell": 1}, "mean_difference": 0.147, "mean_absolute_difference_as_percent_of_the_mean_size": 57.9, "mean_absolute_difference_in_changes_between_members_as_percent_of_their_mean_size": 50.0}, "r²SCAN-D4 against ωB97M-V": {"on_each_member's_sign": {"agree": 3, "disagree": 0}, "on_each_pair's_order": {"agree": 2, "disagree": 0, "too_close_to_tell": 1}, "mean_difference": 0.14, "mean_absolute_difference_as_percent_of_the_mean_size": 55.3, "mean_absolute_difference_in_changes_between_members_as_percent_of_their_mean_size": 20.0}, "B2GP-PLYP-D3(BJ) against ωB97M-V": {"on_each_member's_sign": {"agree": 3, "disagree": 0}, "on_each_pair's_order": {"agree": 2, "disagree": 0, "too_close_to_tell": 1}, "mean_difference": 0.12, "mean_absolute_difference_as_percent_of_the_mean_size": 47.4, "mean_absolute_difference_in_changes_between_members_as_percent_of_their_mean_size": 40.0}, "CCSD(T) against ωB97M-V": {"on_each_member's_sign": {"agree": 3, "disagree": 0}, "on_each_pair's_order": {"agree": 2, "disagree": 0, "too_close_to_tell": 1}, "mean_difference": 0.193, "mean_absolute_difference_as_percent_of_the_mean_size": 76.3, "mean_absolute_difference_in_changes_between_members_as_percent_of_their_mean_size": 60.0}}}, {"quantity": "the peak of the total cross section for ionisation by electrons, in Å²", "methods_and_checks": ["The binary-encounter-Bethe (BEB) model, on PySCF's Hartree–Fock orbitals with its threshold moved to DFT's ionisation energy, or on G₀W₀'s levels from ωB97X-D3(BJ). Both have core potentials beyond Ne. On 1 measured peak cross section of a transition metal's compound, BEB on Hartree–Fock's levels is off by 0.30 Å² (2.0%), but that is too few to judge."], "members": [{"member": "ScEt2(OH)", "note": "ScEt2(OH) has 2 further Sc–C contacts at a bonding distance (2.58 Å) and 2 further Sc–H contacts at a bonding distance (2.21 Å).", "BEB on Hartree–Fock's levels": 16.9, "BEB on G₀W₀'s levels": 19.1}, {"member": "YEt2(OH)", "note": "YEt2(OH) has 2 further Y–C contacts at a bonding distance (2.73 Å) and 2 further Y–H contacts at a bonding distance (2.36 Å).", "BEB on Hartree–Fock's levels": 17.9, "BEB on G₀W₀'s levels": 20.2}, {"member": "LaEt2(OH)", "note": "LaEt2(OH) has 2 further La–C contacts at a bonding distance (2.91, 2.92 Å) and 2 further La–H contacts at a bonding distance (2.51 Å).", "BEB on Hartree–Fock's levels": 19.5, "BEB on G₀W₀'s levels": 21.8}], "agreement": {"BEB on G₀W₀'s levels against BEB on Hartree–Fock's levels": {"on_each_member's_sign": {"agree": 3, "disagree": 0}, "on_each_pair's_order": {"agree": 3, "disagree": 0}, "mean_difference": 2.27, "mean_absolute_difference_as_percent_of_the_mean_size": 12.5, "mean_absolute_difference_in_changes_between_members_as_percent_of_their_mean_size": 3.8}}}, {"quantity": "the mean static electronic polarisability, in Å³", "methods_and_checks": ["ωB97M-V without its VV10 term, in PySCF, with all electrons in x2c-TZVPPall and diffuse functions. The polarisability is the electronic part alone, from the dipole in small static fields. The check that follows covers only the members that are marked as within it. On 16 measured polarisabilities (of hydrides, halides, three metallocenes and OsO4), ωB97M-V is off by a mean of 0.31 Å³ (3.6%), which passes the limit of 6% that was set beforehand, as do its trends."], "members": [{"member": "ScEt2(OH)", "note": "ScEt2(OH) has 2 further Sc–C contacts at a bonding distance (2.58 Å) and 2 further Sc–H contacts at a bonding distance (2.21 Å).", "ωB97M-V": 13.7}, {"member": "YEt2(OH)", "note": "YEt2(OH) has 2 further Y–C contacts at a bonding distance (2.73 Å) and 2 further Y–H contacts at a bonding distance (2.36 Å).", "ωB97M-V": 14.4}, {"member": "LaEt2(OH)", "note": "LaEt2(OH) has 2 further La–C contacts at a bonding distance (2.91, 2.92 Å) and 2 further La–H contacts at a bonding distance (2.51 Å).", "ωB97M-V": 15.8}]}]}